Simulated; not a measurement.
{"formula": "ZnInGaO4", "space_group": "R3m", "property": "point defect", "of": {"defect": "Au on In's site"}, "method": {"name": "HSE06 supercell at one k-point, with the atoms relaxed from where r²SCAN left them after a search in PBEsol, and corrected for its size, with r²SCAN's changes of energy in a larger supercell of 175 atoms", "program": "VASP 6.6.1, with our DFT code for the band gap and the permittivities, and pydefect 0.10.1 for the correction", "known_error": "Twelve levels of V to Ni in five semiconductors, none an oxide or halide, lay 0.2 eV too near the valence band on average and up to 0.75; those tests had no larger supercell, no relaxation in the hybrid and no 4d or 5d guest. This method failed a later check on impurities of many sorts, though it would have passed without the cases in Ge. It missed 11 of 52 measured levels, and we allowed at most a fifth. With each missed one put at a band edge, it was off by 17% of the gap on average, and a guess of mid-gap by 24%. That leaves out 54 more, which it hadn't settled or hadn't been run for. Of the 33 in hosts other than Ge it missed 2, and was off by 9%, against that guess's 24%."}, "notes": ["Charges from +2 to −2 were calculated, in a supercell of 63 atoms whose images lie 9.9 Å apart. There, at one mean-value k-point, away from Γ, VASP relaxed 28 defect structures with PBEsol, and then, with r²SCAN, the best at each charge that the defect held. A relaxation stops, often at its first step in the second functional, once it is predicted to gain under 4 meV more in the first or 8 meV in the second, and that gain is counted. One that runs out of steps may have up to 50 meV left. The size correction (after Kumagai and Oba) uses a static permittivity of 9.4 to 13.0 by axis.", "Where Au has a partly filled d or f shell, its levels are less sure, since its starting structures and spins come from semilocal functionals, and a hybrid too can misplace such a shell.", "Each charge's spin was chosen at a k-point that splits degenerate levels, and in PBEsol unless another came close there, so a higher one may be the true one. An electron that might trap itself beside it wasn't sought. Only the nearest neighbours are listed, so longer bonds may be left out.", "Spin–orbit coupling is left out, though it is strong in the 5d shell of Au, so any level or spin that involves that shell is less sure.", "The remaining notes are on the crystal's structure and ground state.", "The gap of an oxide of Zn, Cd, In or tetravalent Sn in r²SCAN is often half the real one."], "caution": "Some of these results are doubtful; see the notes after them.", "structure": {"cell": {"a": 3.311, "c": 25.764}, "sites": [["Zn", "3a", 0, 0, 0], ["In", "3a", 0, 0, 0.2157], ["Ga", "3a", 0, 0, 0.4316], ["O", "3a", 0, 0, 0.0977], ["O", "3a", 0, 0, 0.3553], ["O", "3a", 0, 0, 0.5074], ["O", "3a", 0, 0, 0.9235]], "relaxed_in": "r²SCAN", "starting_structure": "a calculated one from the Materials Project"}, "values": {"host_band_gap_eV": 3.03, "stable_charges": [2, 1, 0, -1], "transition_levels": [{"charges": "+2/+1", "above_valence_band_eV": 1.18, "below_conduction_band_eV": 1.85}, {"charges": "+1/0", "above_valence_band_eV": 1.48, "below_conduction_band_eV": 1.54}, {"charges": "0/-1", "above_valence_band_eV": 2.75, "below_conduction_band_eV": 0.28}], "capture_of_a_carrier": {"charge_before": 1, "captures": "electron", "zero_phonon_line_eV": 1.54, "relaxation_energy_eV": 1.26, "mean_phonon_energy_meV": 53, "huang_rhys_factor": 23.7, "classical_barrier_to_nonradiative_capture_eV": 0.02, "emission_peak_if_radiative_eV": null, "emission_width_at_300_K_eV": null}}, "ground_state": {"method": "r²SCAN", "program": "our DFT code", "energy_above_hull_meV_per_atom": 22, "magnetic_order": "none"}, "notes_on_the_results": {"notes": ["VASP then relaxed the perfect cell and five of the defect's structures in HSE06, on the same lattice. The perfect cell's atoms moved by up to 0.02 Å, which gained 0.02 eV, and the defect's structures were given the same moves beforehand. The valence-band top is the perfect cell's highest level, moved by r²SCAN's step from its k-point to the true top. The gap of 3.03 eV is HSE06's by our DFT code on r²SCAN's structure, plus the 0.02 eV by which relaxing widened it at the cell's k-point.", "With r²SCAN, VASP also relaxed the states that are stable or nearly so in a larger supercell, of 175 atoms whose images lie 12.8 Å apart, and corrected them likewise. That changed their energies by −0.08 eV at +2, −0.03 eV at +1, +0.01 eV at 0 and 0.00 eV at −1. HSE06 wasn't run in that cell, and its energies at those charges are given the same changes.", "As the Fermi level rises through the gap, the defect's charge goes from +2 to +1, then 0, then −1. (+2/+1) lies 1.18 eV above the valence-band top and 1.85 eV below the conduction-band bottom. (+1/0) lies 1.48 eV above the valence-band top and 1.54 eV below the conduction-band bottom. (0/−1) lies 2.75 eV above the valence-band top and 0.28 eV below the conduction-band bottom.", "Counting from the valence-band top, the study from r²SCAN's energies, in HSE06's gap of 3.01 eV on r²SCAN's structure, has (+2/+1) at 1.30 eV; (+1/0) at 1.73 eV; (0/−1) at 2.82 eV.", "At a charge of 0, it has 4 O at 2.03 Å, where In had 6 O at 2.18 Å (of which 2 O are now 2.58 to 2.61 Å away). At a charge of −1, with one unpaired electron and 56% of the atoms' spin on one Au, it has 6 O at 2.19 to 2.58 Å, where In had 6 O at 2.18 Å. At a charge of +1, with one unpaired electron and 86% of the atoms' spin on one Au and two O, it has 6 O at 2.02 to 2.26 Å, where In had 6 O at 2.18 Å. At a charge of +2, it has 6 O at 2.01 Å, where In had 6 O at 2.18 Å.", "At a charge of −2 it can rearrange, but the best such structure that was found misses being stable by 0.46 eV where it comes nearest: it has 4 O at 2.23 to 2.70 Å, where In had 6 O at 2.18 Å (of which 2 O are now 2.80 Å away), and lies 0.7 Å off the site.", "The defect's own relaxation in HSE06 gained 0.04 eV at +2, 0.02 eV at +1, 0.02 eV at 0, 0.01 eV at −1 and 0.03 eV at −2.", "At a charge of +1 the defect can capture an electron from the conduction-band bottom, which frees 1.54 eV. The atoms then move, by 2.6 amu^½ Å in mass-weighted distance, and give 1.26 eV to phonons, so the emission peaks at 0.28 eV. Of that relaxation, 0.32 eV is the correction for the cell's size, mostly for the ions' polarisation beyond it. The motion and its forces are only those within the cell. By the forces that set off that motion, the phonons' mean energy is 53 meV, and so the Huang–Rhys factor is 24. That makes the band 0.61 eV wide at half its height in the cold, and 0.69 eV at 300 K. The two states' parabolas cross 0.02 eV up, which is the classical barrier to capture without light. Any error in HSE06's gap passes into these energies. Stiff modes rule the phonons' mean energy, so the Huang–Rhys factor is a lower bound. This isn't the light of a transition within Au's own d or f shells, which wasn't calculated. By these energies so much of what the capture frees goes to phonons that it would hardly give light, so its peak and width are only for information. In our one test, HSE06 put the emission of C in GaN 0.6 eV too low.", "HSE06 often makes so wide a gap too narrow, by a few tenths of an eV or, in the widest, by over 2 eV, so levels may lie further from one edge or both than is given, and one just inside the true gap may be missed.", "The functionals r²SCAN and HSE06 agree that this defect can turn positive (a donor level) or negative (an acceptor level), and that it is stable at a charge of +2, +1, 0 and −1. A level counts here however deep it is, and needn't dope the crystal. Of the levels that can be compared, (+1/0) differs most: r²SCAN and HSE06 put it 57% and 49% of the way up their gaps, and differ by 8% of the gap. These results aren't independent: the hybrid starts from r²SCAN's structures and spins and tries no other charge, and r²SCAN takes HSE06's band edges. The defect wasn't calculated in DD-RSH-CAM.", "Across a series of dopants on In's site in this crystal, r²SCAN, HSE06 and DD-RSH-CAM only partly agree on the trend of the levels that all three give as values. Among 10 dopants, 23 pairs of those levels have the same charges and lie at least 5% of the gap apart in some functional, and all three put 18 of these pairs in the same order. That leaves out any level that one of them doesn't settle, on which they may agree less. On whether a dopant can turn positive, negative, both or neither anywhere in the gap, they agree for 10 of the 11 whose stable charges all three give."]}, "run_times": {"this_property": ["Our DFT code, r²SCAN single point (7 atoms, 121 k-points): 4 s on 4 vCPUs (AMD EPYC).", "Our DFT code, HSE06 single point with band energies (7 atoms, 121 k-points, bands at 3 k-points): 31 s on 16 vCPUs (AMD EPYC).", "Our DFT code, r²SCAN single point with band energies (7 atoms, 432 k-points, bands at 4 k-points): 5 s on 4 vCPUs (AMD EPYC).", "Our DFT code, r²SCAN DFPT Γ-point phonons, permittivity and Born charges with their ground state (7 atoms, 256 k-points, further k-points of its own for the field's response): 15 s on 16 vCPUs (AMD EPYC).", "pydefect, finite-size charge corrections, 37 runs: 2 to 3 s each on 4 vCPUs (AMD EPYC), summing to 95 s.", "Its runs, timed or not, include those on the perfect crystal, and the semilocal search for the defect's structures."]}}